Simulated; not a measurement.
{"property": "binding of a point defect to a dislocation", "host": "GaP", "host_structure": "zinc-blende", "dislocation": "perfect 60° dislocation", "burgers_vector": "1/2⟨110⟩, 3.86 Å long", "line": "⟨110⟩", "glide_plane": "{111}", "core": "Ga core", "form": "glide set, with a 5/7 ring and a single period (rings as seen along the line)", "defect": "Si in place of Ga", "series": ["Substitutes for Ga, and its vacancy, at the perfect 60° dislocation (Ga core) in GaP, by defect", "Si in place of Ga at the dislocations of GaP, by dislocation"], "definition": "The defect's energy in the perfect crystal less that at its best place found at the core, each over the same cell without it, so that a positive value means attraction. The defect is defined by the atoms added and removed, and may take any shape. The main value has the Fermi level at the middle of each method's own gap, and on each side the charge that HSE06 makes stable there, among those found. The cores' own bands keep their filling.", "cell": "A periodic cell of 576 atoms, 15.4 Å long along the line, has two straight dislocations of opposite sign. Each lies 19 Å from the nearest other, and the cell was strained to cancel its mean stress, except along the line. They were begun undissociated, and the cell is too small for widely split partials. The two cores are chemically unlike, and can carry opposite charges, which shifts each one's electrostatic potential. One dislocation takes the defect.", "method": "Plane-wave PAW DFT in our DFT code, at 0 K, with no vibrations or spin–orbit coupling. Every run has a cutoff of 330 eV (the middle of its fade, and below the program's default for many elements) and Gaussian smearing of 0.01 eV. r²SCAN relaxed the structures, at its own lattice. The values in HSE06 and a dielectric-dependent r²SCAN hybrid (10.7% exact exchange, which is 1/ε∞ in r²SCAN) are single points on those. Each supercell's energy follows our DFT code's search for lower electronic states, magnetic ones included. The reference is a perfect supercell of 576 atoms with the same length along the line. Forces are under 0.02 eV/Å, at the k-point (¼, ¼, ¼). Charged cells have Kumagai and Oba's correction, with r²SCAN's static permittivity (a mean of 11.4), and the two cells are aligned by the potential at the atoms farthest from the cores. A charge counts only where our own test finds its carriers bound to the defect, and not spread through the cell or along a core. A carrier that only a hybrid's own relaxation would trap is missed.", "search": "At the core the learned potential PET-MAD made 56 relaxations, from unlike sites and from random leaps. At each charge of the main search another learned potential relaxed 33 starts. DFT relaxed 25 structures: the lowest of those and some sites picked for their strain or bonding, and at other charges its own lowest and some with a bond opened. The perfect crystal was searched likewise, with 7 in DFT.", "known_errors": "This kind of calculation missed its small check against measurements. In Si, r²SCAN binds neutral O 44% and neutral B 90% more strongly than measured, and neutral Au 53% more weakly, though measurements average over sites. A weaker check of sites, mostly against images of nitride alloys, passed with 9 of 10: in eight cases in GaN, AlN and diamond (four from one experiment) r²SCAN puts the solute on the observed side of the core, as its size alone would, and in GaN it picks the dislocation that gathers more Al, but not the one that gathers more Mg. Binding energies in other hosts, and the charge levels, are unchecked. In 15 repeats, a cell with 1.8 times the atoms changed r²SCAN's binding by 0.025 eV (3%) on average, and by up to 0.08 eV (20%) for a charged dopant in GaAs. In 5, a longer line changed it by 0.016 eV (1%) on average. In 29 random cases, two searches from different seeds, one twice as wide and neither with exchanges of atoms, gave main values within 0.05 eV in 25. For a vacancy and an interstitial in SiC they differed by 0.6 and 0.7 eV (19 and 66%). In 6 cases the energy at some charge differed by over 0.1 eV, so the other charges and the levels are less sure. On 67 bindings in 14 semiconductors, r²SCAN in VASP differed by 0.024 eV (2%) on average, and at most by 0.18 eV (43%), for Cu in InP. That leaves out five in which VASP ended in another spin state, and those in which it gave no value. In 58 tests of r²SCAN, PBEsol and RPBE on small cells, these settings gave forces within 0.5% of those at 600 eV with the default cores.", "doubts": ["A charged defect's binding here includes the electrostatic potential of a charged line, which depends on the distance to the other core, and in a real crystal on its screening."], "charge": {"at_the_core": -1, "in_the_perfect_crystal": 1}, "binding_energy_eV": {"r²SCAN": 0.86, "HSE06": 0.67, "dielectric-dependent r²SCAN hybrid": 0.8}, "agreement": "All find attraction. They span 0.19 eV, or 24% of their mean size.", "by_charge": {"+1": {"r²SCAN at the core": "4 P at 2.23–2.28 Å, 0.0 μB", "r²SCAN in the perfect crystal": "4 P at 2.29 Å, 0.0 μB", "binding_eV": {"r²SCAN": 0.4, "HSE06": 0.41}}, "0": {"r²SCAN at the core": "4 P at 2.23–2.29 Å, 1.0 μB", "r²SCAN in the perfect crystal": "leaves electrons in a band"}, "−1": {"r²SCAN at the core": "2 P + 2 Ga at 2.23–2.57 Å, 0.0 μB", "r²SCAN in the perfect crystal": "3 P at 2.28 Å, 0.0 μB, and metastable, as freeing carriers to a band gains 0.39 eV"}, "−2": {"r²SCAN at the core": "2 P + 2 Ga at 2.23–2.55 Å, 1.0 μB, but not stable while the clean core is neutral, so the core itself may hold these carriers", "r²SCAN in the perfect crystal": "not calculated"}, "−3": {"r²SCAN at the core": "2 P + 2 Ga at 2.23–2.55 Å, 0.0 μB, but not stable while the clean core is neutral, so the core itself may hold these carriers", "r²SCAN in the perfect crystal": "leaves electrons in a band"}}, "charge_levels": {"about": "Transitions between the charges that count, in eV above the perfect crystal's valence edge, so with no shallow, hydrogen-like ones. HSE06 has only the charges that r²SCAN makes stable in or near its gap, at the core or in the crystal. The core's are given only within the window in which the clean core stays neutral, as judged by the clean array's bands and by opening or forming a bond to trap two carriers, with like trials of one. Here it's narrowed by a deeper trap, which separate runs found by relaxing a guest's charged form without the guest.", "r²SCAN": {"crystal's_gap": 1.85, "in_the_perfect_crystal": "none found", "window": [0.22, 1.11], "at_the_core": {"+1/−1": 0.69}, "binding_eV_with_the_Fermi_level_at_the_window's_ends": [0.4, 1.23]}, "HSE06": {"crystal's_gap": 2.23, "in_the_perfect_crystal": "none found", "window": [0.28, 1.47], "at_the_core": {"+1/−1": 0.99}, "binding_eV_with_the_Fermi_level_at_the_window's_ends": [0.41, 1.38]}}, "by_place": {"about": "r²SCAN's binding at each unlike place that it relaxed, with the charge +1 there and in the perfect crystal.", "columns": ["x from the core's middle (Å)", "y", "the clean site's volume (% over the crystal's)", "nearest atoms", "binding (eV)"], "rows": [[1.6, 4.0, -6.6, "4 P at 2.23–2.28 Å", 0.4], [-1.6, 4.0, -6.7, "4 P at 2.23–2.27 Å", 0.18], [2.1, 0.9, 0.0, "3 P + 1 Ga at 2.25–2.41 Å", 0.17], [-9.1, -8.9, 0.2, "4 P at 2.28–2.29 Å", 0.03, "between the dislocations"], [-0.1, 1.1, 18.7, "2 P + 2 Ga at 2.22–2.72 Å", -0.35]]}, "structures_in_r²SCAN": {"about": "Of the main states. Atoms are given in Å from the guest, with z along the line, and at the core y normal to {111}. The crystal's nearest neighbours are 2.36 Å apart. A Löwdin charge depends on its basis, and suits only a comparison of the two places.", "clean_core": {"period_ang": 3.86, "in_7.71_ang_of_line": {"rings_of_3_4_5_or_7_atoms": {"5": 2, "7": 6}, "atoms_without_their_four_usual_neighbours": {"Ga bonded to 1 Ga and 2 P": 2, "Ga bonded to 1 Ga and 3 P": 2}}, "shortest_and_longest_bonds_ang": {"Ga–P": [2.28, 2.56], "Ga–Ga": [2.41, 2.41]}, "least_and_greatest_bond_angle_deg": [93, 143]}, "at_the_core": {"ang_from_the_core's_middle": 1.1, "side": "the extra half-plane's (compressed)", "clean_site's_Voronoi_volume_percent_over_the_crystal's": 18.7, "clean_site's_neighbours": {"Ga": 1, "P": 2}, "electron's_potential_energy_at_the_clean_site_over_the_far_atoms'_eV": -0.22, "nearest_atoms": "2 P + 2 Ga at 2.23–2.57 Å", "ang_off_its_site": 0.81, "host_atoms_that_moved_over_0.3_bonds": 0, "Lowdin_charge_e": 0.16, "moment_added_to_the_cell_muB": 0.0, "charge_correction_eV": 0.07, "atoms": ["Si 0.00 0.00 0.00", "P -0.35 2.20 0.08", "P -1.84 -1.15 0.57", "Ga 2.13 -0.22 1.25", "Ga 0.09 -0.14 -2.56", "Ga -3.09 -0.47 -1.41", "Ga 1.85 2.89 -0.21", "Ga 2.44 -0.32 -2.53", "P 3.30 -1.24 -0.56", "Ga -1.39 2.91 -1.87", "Ga -1.19 -3.48 0.86", "Ga -1.41 2.89 2.03", "P 2.81 2.01 1.68", "P -1.83 -1.24 -3.23", "Ga -3.03 -0.40 2.45", "P 2.87 1.99 -2.15", "P -0.29 1.99 -3.70"]}, "in_the_perfect_crystal": {"nearest_atoms": "4 P at 2.29 Å", "ang_off_its_site": 0.0, "host_atoms_that_moved_over_0.3_bonds": 0, "Lowdin_charge_e": 0.47, "moment_added_to_the_cell_muB": 0.0, "charge_correction_eV": 0.07, "atoms": ["Si 0.00 0.00 0.00", "P -2.15 -0.76 0.00", "P 0.00 2.29 0.00", "P 1.08 -0.76 1.87", "P 1.08 -0.76 -1.87", "Ga -1.12 3.13 1.95", "Ga -3.33 0.02 -1.95", "Ga -3.33 0.02 1.95", "Ga 3.35 0.02 1.91", "Ga -1.12 3.13 -1.95", "Ga 1.10 -3.16 -1.91", "Ga 2.25 3.13 0.00", "Ga 1.10 -3.16 1.91", "Ga 3.35 0.02 -1.91", "Ga -2.20 -3.17 0.00", "Ga -0.02 0.02 3.86", "Ga -0.02 0.02 -3.86"]}}, "run_times": ["r²SCAN relaxation of the host alone in the dipole's cell, with a search for lower electronic states, in our DFT code (576 atoms): 45 s on one H100.", "a search of a defect's sites and shapes, with the learned potential PET-MAD, 2 runs (576 atoms): 181 to 246 s each on 16 vCPUs (Intel Xeon).", "r²SCAN relaxation of the defect in the dipole's cell, with a search for lower electronic states, in our DFT code, 25 runs (576 atoms): 43 to 230 s each on one H100.", "relaxations with a learned potential, and not DFT, 9 runs (576 atoms): 5 to 11 s each on one shared H100.", "r²SCAN relaxation of the host after the guest has left, in the dipole's cell, with a search for lower electronic states, in our DFT code, 5 runs (576 atoms): 44 to 54 s each on one H100.", "HSE06 single point of the defect in the dipole's cell, with a search for lower electronic states, in our DFT code, 4 runs (576 atoms): 86 to 97 s each on one H100.", "HSE06 single point of the host alone in the dipole's cell, with a search for lower electronic states, in our DFT code (576 atoms): 85 s on one H100.", "r²SCAN relaxation of carriers that the clean core traps, in the dipole's cell, with a search for lower electronic states, in our DFT code, 6 runs (576 atoms): 64 to 160 s each on one H100.", "HSE06 single point of carriers that the clean core traps, in the dipole's cell, with a search for lower electronic states, in our DFT code, 2 runs (576 atoms): 90 to 91 s each on one H100.", "dielectric-dependent r²SCAN hybrid single point of the defect in the dipole's cell, with a search for lower electronic states, in our DFT code (576 atoms): 118 s on one H100.", "dielectric-dependent r²SCAN hybrid single point of the host alone in the dipole's cell, with a search for lower electronic states, in our DFT code (576 atoms): 116 s on one H100.", "r²SCAN relaxation of the host alone in the perfect supercell, with a search for lower electronic states, in our DFT code (576 atoms): 35 s on one H200.", "r²SCAN relaxation of the defect in the perfect supercell, with a search for lower electronic states, in our DFT code, 7 runs (576 atoms): 42 to 114 s each on one H100.", "HSE06 single point of the defect in the perfect supercell, with a search for lower electronic states, in our DFT code, 2 runs (576 atoms): 91 to 101 s each on one H100.", "HSE06 single point of the host alone in the perfect supercell, with a search for lower electronic states, in our DFT code (576 atoms): 79 s on one H200.", "dielectric-dependent r²SCAN hybrid single point of the defect in the perfect supercell, with a search for lower electronic states, in our DFT code (576 atoms): 126 s on one H100.", "dielectric-dependent r²SCAN hybrid single point of the host alone in the perfect supercell, with a search for lower electronic states, in our DFT code (576 atoms): 112 s on one H200."]}